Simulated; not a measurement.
{"material": "amorphous Al₈₆Mg₁₄ oxide", "family": "amorphous high-κ oxides", "design": {"base": "Al", "second": "Mg", "second_percent": 14, "third": null, "third_percent": 0, "fourth": null, "fourth_percent": 0, "nitrogen": 0}, "nominal_atomic_percent": {"Al": 35.39, "Mg": 5.76, "O": 58.85}, "method": "The learned potential PET-MAD-S 1.6 cooled 6 melts of about 102 atoms (starting temperature 3100 to 3500 K) at 68 to 77 K/ps, with its pressure corrected to DFT's, to 45% of their starting temperature, and then to 300 K in a few ps. r²SCAN+rVV10 then relaxed each glass's atoms and volume at 0 K. Springs kept the hot anions from pairing. So fast a quench leaves more disorder than a real glass has, and the composition may really crystallise or unmix. VASP then calculated the cells in r²SCAN+rVV10 at one k-point, without spin. A learned potential proposes how the ions follow a strain or a field, and directions in which it slides are pinned. That can leave one cell's modulus a fifth too high. The moduli are Voigt's averages, an upper bound. Neighbours are counted within 1.32 times the cation's usual distance to its three nearest anions, and their means are over the cations. The mean bond length averages each kind of bond's median. The formation energy is from the elements' crystals and molecules, with no correction. The electrons' responses are plain r²SCAN's. The spectrum is of independent electrons on a finer mesh, with the empty bands raised by HSE06's shift. Tauc's line is fitted where α is 30,000 to 200,000 per cm, and no gap is given where it ends well below the cells' lowest transitions. The index is at 633 nm, from ε∞ in a finite field, with that spectrum's dispersion.", "check_against_measurements": {"summary": "Against measurements on dense films and bulk glasses of oxides and oxynitrides, this method's mean error, and its root-mean-square error in a change, were: density 1% low and 5% (45 cases); Young's modulus 18% low and 21% (29 cases); index 1% high and 3% (34 cases); dielectric constant κ 3% low and 37% (76 cases); Tauc gap 13% low and 23% (31 cases, and 1 with no value). Over amorphous materials of all sorts, they were 1% high and 2% for 50 bond lengths, and 1% high and 13% for 53 coordination numbers. No formation energy or thermal conductivity was compared.", "properties": {"density": {"bar": "met", "least_change_taken_as_resolved": "12%"}, "Young's modulus": {"bar": "missed, with an error in a change of 21% (23% among films), against a bar of 11% and 64% for predicting no change", "least_change_taken_as_resolved": "26%"}, "refractive index": {"bar": "missed, with an error in a change of 4.1% among films, against a bar of 3.5% and 19% for predicting no change", "least_change_taken_as_resolved": "7%"}, "dielectric constant κ": {"bar": "missed, with an error in a change of 37% (45% among films), against a bar of 15% and 90% for predicting no change", "least_change_taken_as_resolved": "57%"}, "Tauc gap": {"bar": "missed, with an error in a change of 23%, against a bar of 9% and 39% for predicting no change", "least_change_taken_as_resolved": "26%"}, "mean bond length": {"bar": "missed, with an error in a change of 2.7% among films, against a bar of 2% and 22% for predicting no change", "least_change_taken_as_resolved": "4%"}, "mean coordination number": {"bar": "missed, with an error in a change of 13% (15% among films), against a bar of 10% and 69% for predicting no change", "least_change_taken_as_resolved": "17%"}}}, "density_g_per_cm3": {"mean": 3.137, "standard_error": 0.036, "cells": 6}, "youngs_modulus_gpa": {"mean": 151.045, "standard_error": 7.207, "cells": 6}, "refractive_index": {"mean": 1.672, "standard_error": 0.01, "cells": 4}, "static_dielectric_constant": {"mean": 8.506, "standard_error": 0.472, "cells": 4}, "tauc_gap_ev": {"mean": 5.345, "standard_error": 0.014, "cells": 4}, "mean_coordination": {"mean": 4.546, "standard_error": 0.036, "cells": 6}, "mean_bond_length_angstrom": {"mean": 1.835, "standard_error": 0.004, "cells": 6}, "formation_energy_ev_per_atom": {"mean": -3.195, "standard_error": 0.004, "cells": 6}, "neighbours": {"Al": {"O": {"number": 4.491, "median_distance_angstrom": 1.801}}, "Mg": {"O": {"number": 4.886, "median_distance_angstrom": 2.032}}, "O": {"Al": {"number": 2.702, "median_distance_angstrom": 1.801}, "Mg": {"number": 0.476, "median_distance_angstrom": 2.032}}}, "spectrum": {"note": "Near and below the gap it includes the defect states that so fast a quench leaves.", "photon_energy_ev": [4.3, 4.8, 5.3, 5.8, 6.3, 6.8, 7.3, 7.8, 8.3], "epsilon_2": [0.0, 0.0, 0.017, 0.041, 0.171, 0.288, 0.495, 0.745, 0.896]}, "notes_on_the_results": {"remarks": ["HSE06's highest filled and lowest empty levels at Γ, which may be a defect's, lie 5.22, 5.14, 5.25, 5.47 eV apart in the cells. It puts the six levels on each side of the gap 1.12 eV further apart, on average, than r²SCAN does.", "Tauc's line is fitted to the cells' mean r²SCAN spectrum of independent electrons, raised by that much, where α is 30,000 to 200,000 cm⁻¹. α first reaches 10,000 cm⁻¹ at 5.95 eV and 100,000 cm⁻¹ at 7.35 eV.", "The cells' own indices are 1.690, 1.660, 1.688, 1.650, and those cells' mean density is 3.134 g/cm³."]}, "run_times": ["melt and quench on the learned potential PET-MAD-S 1.6, 6 runs (100 to 102 atoms): 6,402 to 7,022 s each on 4 vCPUs (AMD EPYC).", "r²SCAN+rVV10 relaxation in VASP, 6 runs (100 to 102 atoms): 191 to 325 s each on 16 vCPUs (AMD EPYC, Intel Xeon).", "r²SCAN response to a field in VASP, 4 runs (102 atoms): 488 to 923 s each on 16 vCPUs (AMD EPYC).", "r²SCAN+rVV10 force constants in VASP, 4 runs (102 atoms): 385 to 574 s each on 16 vCPUs (AMD EPYC, Intel Xeon).", "r²SCAN+rVV10 elastic constants in VASP, 6 runs (100 to 102 atoms): 475 to 959 s each on 16 vCPUs (AMD EPYC, Intel Xeon).", "HSE06 levels in VASP, 4 runs (102 atoms): 101 to 184 s each on 16 vCPUs (AMD EPYC, Intel Xeon).", "r²SCAN optical spectrum in VASP, 4 runs (102 atoms): 350 to 486 s each on 16 vCPUs (AMD EPYC, Intel Xeon)."]}